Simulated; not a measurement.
{"material": "amorphous Al₈₂Si₁₈ oxide", "family": "amorphous high-κ oxides", "design": {"base": "Al", "second": "Si", "second_percent": 18, "third": null, "third_percent": 0, "fourth": null, "fourth_percent": 0, "nitrogen": 0}, "nominal_atomic_percent": {"Al": 31.66, "O": 61.39, "Si": 6.95}, "method": "One cell of this glass, which learned potentials quenched from the melt and DFT then relaxed. One cell's values scatter about the glass's. Springs kept the hot anions from pairing. So fast a quench leaves more disorder than a real glass has, and the composition may really crystallise or unmix. VASP then calculated the cells in r²SCAN+rVV10 at one k-point, without spin. A cell counts as relaxed if no force is over 0.15 eV/Å. A learned potential proposes how the ions follow a strain or a field, and directions in which it slides are pinned. That can leave one cell's modulus a fifth too high. The moduli are Voigt's averages, an upper bound. Neighbours are counted within 1.32 times the cation's usual distance to its three nearest anions, and their means are over the cations. The mean bond length averages each kind of bond's median. The formation energy is from the elements' crystals and molecules, whose runs had their own cutoff and k-meshes, with no correction. The electrons' responses are plain r²SCAN's. The spectrum is of independent electrons on a finer mesh, with the empty bands raised by HSE06's shift. Tauc's line is fitted where α is 30,000 to 200,000 per cm, and no gap is given where it ends well below the cells' lowest transitions. The index is at 633 nm, from ε∞ in a finite field, with that spectrum's dispersion.", "check_against_measurements": {"summary": "Against measurements on dense films and bulk glasses of oxides and oxynitrides, this method's mean error, and its root-mean-square error in a change, were: density 1% low and 5% (45 cases); Young's modulus 18% low and 21% (29 cases); index 1% high and 3% (34 cases); dielectric constant κ 3% low and 37% (76 cases); Tauc gap 13% low and 23% (31 cases, and 1 with no value). Over amorphous materials of all sorts, they were 1% high and 2% for 50 bond lengths, and 1% high and 13% for 53 coordination numbers. No formation energy or thermal conductivity was compared.", "properties": {"density": {"bar": "met", "least_change_taken_as_resolved": "12%"}, "Young's modulus": {"bar": "missed, with an error in a change of 21% (23% among films), against a bar of 11% and 64% for predicting no change", "least_change_taken_as_resolved": "26%"}, "refractive index": {"bar": "missed, with an error in a change of 4.1% among films, against a bar of 3.5% and 19% for predicting no change", "least_change_taken_as_resolved": "7%"}, "dielectric constant κ": {"bar": "missed, with an error in a change of 37% (45% among films), against a bar of 15% and 90% for predicting no change", "least_change_taken_as_resolved": "57%"}, "Tauc gap": {"bar": "missed, with an error in a change of 23%, against a bar of 9% and 39% for predicting no change", "least_change_taken_as_resolved": "26%"}, "mean bond length": {"bar": "missed, with an error in a change of 2.7% among films, against a bar of 2% and 22% for predicting no change", "least_change_taken_as_resolved": "4%"}, "mean coordination number": {"bar": "missed, with an error in a change of 13% (15% among films), against a bar of 10% and 69% for predicting no change", "least_change_taken_as_resolved": "17%"}}}, "atoms_in_the_cell": {"Al": 32, "O": 62, "Si": 7}, "density_g_per_cm3": 3.022, "youngs_modulus_gpa": 122.093, "mean_coordination": 4.487, "mean_bond_length_angstrom": 1.779, "formation_energy_ev_per_atom": -3.142, "static_dielectric_constant": 7.588, "refractive_index": 1.643, "tauc_gap_ev": 5.683, "bulk_modulus_gpa": 92.788, "shear_modulus_gpa": 47.667, "electronic_dielectric_constant": 2.663, "hse06_gap_between_levels_at_gamma_ev": 5.424, "failures": [], "structure_from_the_learned_potential": {"cubic_cell_side_angstrom": 10.417, "positions_angstrom": {"Al": [[5.176, 9.596, 7.687], [7.364, 6.142, 5.682], [7.357, 4.454, 8.424], [2.556, 2.08, 8.893], [9.158, 6.277, 9.981], [6.171, 2.166, 6.598], [10.121, 3.586, 9.102], [8.887, 2.395, 6.613], [7.503, 9.172, 5.653], [8.969, 1.328, 0.619], [10.017, 8.741, 9.788], [0.574, 6.523, 2.085], [1.143, 2.215, 6.623], [2.28, 8.128, 9.294], [8.143, 10.354, 8.256], [2.864, 8.477, 2.162], [4.962, 3.297, 9.617], [1.495, 7.51, 4.968], [3.809, 5.292, 8.273], [6.633, 1.949, 2.094], [2.007, 1.035, 3.705], [5.813, 7.519, 3.488], [9.425, 0.206, 3.135], [6.11, 5.924, 0.303], [3.326, 3.782, 4.922], [4.658, 8.516, 10.3], [0.817, 6.395, 7.816], [10.333, 4.857, 4.98], [6.951, 7.429, 8.369], [8.163, 3.513, 3.997], [3.684, 1.264, 5.957], [4.907, 10.077, 3.679]], "O": [[0.622, 8.869, 5.586], [5.28, 3.261, 1.046], [5.428, 5.792, 1.907], [3.867, 8.962, 8.727], [1.042, 2.87, 8.29], [8.854, 9.39, 6.943], [5.513, 1.063, 2.973], [2.279, 2.297, 5.195], [4.686, 1.53, 9.492], [0.646, 6.212, 6.044], [10.354, 0.529, 1.497], [3.41, 3.622, 8.81], [0.652, 8.034, 8.481], [6.016, 7.493, 9.933], [4.137, 4.14, 3.432], [1.016, 4.901, 1.646], [10.266, 5.388, 8.949], [0.394, 0.522, 4.243], [7.673, 5.286, 10.073], [8.743, 3.532, 7.996], [2.081, 1.402, 10.396], [9.832, 3.68, 3.4], [7.331, 7.141, 2.696], [4.686, 2.729, 5.716], [4.834, 6.604, 7.478], [10.221, 1.023, 6.695], [8.327, 1.465, 2.446], [9.277, 8.892, 2.811], [2.309, 10.196, 2.181], [4.456, 8.466, 2.853], [6.15, 9.071, 4.462], [10.151, 7.231, 0.662], [9.114, 10.34, 9.726], [1.724, 7.505, 3.07], [8.414, 4.982, 4.997], [3.219, 7.503, 5.399], [6.453, 8.524, 7.048], [6.428, 10.048, 8.954], [7.374, 5.953, 7.437], [6.072, 3.327, 8.095], [10.306, 3.372, 5.981], [1.597, 4.574, 4.18], [3.421, 0.196, 4.517], [8.191, 7.598, 5.059], [9.538, 2.848, 0.098], [1.718, 2.388, 2.597], [5.121, 9.926, 0.727], [8.521, 7.743, 9.194], [5.187, 0.519, 6.62], [2.59, 1.183, 7.36], [3.509, 5.015, 6.23], [5.1, 5.108, 9.588], [1.242, 9.366, 10.348], [9.875, 6.43, 3.462], [6.782, 3.639, 2.889], [2.444, 6.397, 8.563], [8.606, 10.325, 4.8], [5.654, 6.38, 4.971], [7.628, 1.316, 7.383], [7.031, 1.396, 0.38], [7.561, 2.614, 5.397], [3.17, 7.824, 0.517]], "Si": [[0.981, 3.786, 2.824], [1.422, 0.295, 0.872], [5.784, 0.572, 10.158], [8.697, 7.56, 3.443], [5.285, 4.232, 2.374], [4.269, 6.452, 5.98], [10.018, 10.111, 5.718]]}}, "structure_relaxed_by_dft": {"cubic_cell_side_angstrom": 10.408, "positions_angstrom": {"Al": [[5.164, 9.585, 7.674], [7.369, 6.133, 5.673], [7.362, 4.444, 8.413], [2.564, 2.079, 8.889], [9.142, 6.275, 9.975], [6.168, 2.166, 6.593], [10.118, 3.585, 9.099], [8.885, 2.38, 6.607], [7.494, 9.162, 5.641], [8.952, 1.328, 0.619], [9.993, 8.737, 9.778], [0.583, 6.514, 2.075], [1.147, 2.21, 6.618], [2.265, 8.131, 9.286], [8.123, 10.333, 8.246], [2.858, 8.469, 2.16], [4.953, 3.307, 9.61], [1.497, 7.495, 4.96], [3.803, 5.3, 8.276], [6.626, 1.956, 2.094], [2.011, 1.028, 3.703], [5.807, 7.492, 3.46], [9.418, 0.209, 3.138], [6.098, 5.922, 0.313], [3.318, 3.785, 4.926], [4.647, 8.506, 10.29], [0.811, 6.397, 7.807], [10.325, 4.852, 4.975], [6.921, 7.411, 8.354], [8.165, 3.508, 3.993], [3.687, 1.265, 5.95], [4.912, 10.06, 3.675]], "O": [[0.63, 8.852, 5.58], [5.292, 3.274, 1.045], [5.421, 5.806, 1.927], [3.858, 8.956, 8.716], [1.041, 2.863, 8.286], [8.846, 9.38, 6.933], [5.504, 1.06, 2.964], [2.284, 2.292, 5.19], [4.666, 1.542, 9.492], [0.65, 6.2, 6.038], [10.339, 0.538, 1.5], [3.401, 3.627, 8.797], [0.637, 8.032, 8.473], [6.007, 7.487, 9.926], [4.129, 4.136, 3.435], [1.032, 4.894, 1.635], [10.25, 5.387, 8.938], [0.399, 0.518, 4.243], [7.658, 5.281, 10.062], [8.746, 3.521, 7.987], [2.079, 1.405, 10.39], [9.829, 3.676, 3.383], [7.34, 7.131, 2.685], [4.682, 2.736, 5.72], [4.847, 6.605, 7.482], [10.218, 1.016, 6.694], [8.316, 1.467, 2.448], [9.281, 8.889, 2.805], [2.301, 10.182, 2.182], [4.451, 8.456, 2.847], [6.15, 9.051, 4.447], [10.135, 7.223, 0.666], [9.094, 10.334, 9.719], [1.728, 7.492, 3.07], [8.421, 4.977, 4.988], [3.221, 7.499, 5.399], [6.45, 8.524, 7.039], [6.411, 10.048, 8.943], [7.372, 5.939, 7.427], [6.067, 3.326, 8.095], [10.299, 3.358, 5.965], [1.6, 4.566, 4.178], [3.426, 0.191, 4.513], [8.193, 7.589, 5.053], [9.522, 2.854, 0.102], [1.729, 2.379, 2.595], [5.107, 9.918, 0.726], [8.502, 7.734, 9.182], [5.189, 0.52, 6.609], [2.594, 1.183, 7.354], [3.511, 5.016, 6.236], [5.073, 5.117, 9.598], [1.229, 9.363, 10.338], [9.883, 6.42, 3.462], [6.776, 3.64, 2.896], [2.436, 6.403, 8.557], [8.598, 10.317, 4.794], [5.659, 6.372, 4.965], [7.621, 1.312, 7.38], [7.021, 1.398, 0.382], [7.555, 2.612, 5.392], [3.155, 7.821, 0.514]], "Si": [[0.989, 3.78, 2.814], [1.415, 0.299, 0.875], [5.768, 0.577, 10.15], [8.702, 7.554, 3.439], [5.282, 4.236, 2.384], [4.28, 6.45, 5.978], [10.011, 10.092, 5.718]]}}, "run_times": ["melt and quench on the learned potential PET-MAD-S 1.6, 6 runs (101 atoms): 2,700 to 3,076 s each on 4 vCPUs (Intel Xeon).", "r²SCAN+rVV10 relaxation in VASP, 6 runs (101 atoms): 212 to 840 s each on 16 vCPUs (AMD EPYC, Intel Xeon).", "r²SCAN response to a field in VASP, 4 runs (101 atoms): 374 to 779 s each on 16 vCPUs (AMD EPYC, Intel Xeon).", "r²SCAN+rVV10 force constants in VASP, 4 runs (101 atoms): 331 to 630 s each on 16 vCPUs (AMD EPYC, Intel Xeon).", "r²SCAN+rVV10 elastic constants in VASP, 6 runs (101 atoms): 494 to 608 s each on 16 vCPUs (AMD EPYC, Intel Xeon).", "HSE06 levels in VASP, 4 runs (101 atoms): 82 to 126 s each on 16 vCPUs (AMD EPYC, Intel Xeon).", "r²SCAN optical spectrum in VASP, 4 runs (101 atoms): 246 to 565 s each on 16 vCPUs (AMD EPYC, Intel Xeon)."]}